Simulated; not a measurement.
{"formula": "Ba2YFeO5", "space_group": "Cmc2_1", "property": "orbital make-up of the electronic states", "method": {"name": "r²SCAN+U (U = 2.5 eV on Fe), with Löwdin's projections of the states", "program": "our DFT code", "known_error": "In our tests on eleven compounds of Cr to Ni, VASP's U, which acts on other orbitals than our DFT code's, gave the d states 1 to 9 points more of the valence edge, in one made the lowest empty state another band's, and moved the d states' centre up by up to 0.4 eV and the anion's p down by up to 0.6 in the five where those were compared, while another choice of orbitals often changes a share by 10 to 60% of itself."}, "notes": ["Our DFT code projects the states on free atoms' orbitals, made orthogonal by Löwdin's method, and our own script averages over energy, so counts and shares are approximate.", "A shell's centre is the mean energy of the middle 80% of its filled states, over all its element's atoms, and its marks are the means around their 10% and 90% points. Its count includes its share of the bonds, so a formally empty shell has one too.", "What a shell has below the lowest energy that is counted, as in the 2s bands of N, O and F, is left out, so its count can be short.", "Energies are from the valence-band top, and states are counted down to −12 eV, or −17 for Ba 5p. A shell may have gaps between its marks, so its centre is a mean and needn't be a level. Weight in a distant band can pull a mark far out, and the centre too.", "The U lowers the filled states of the shell that it acts on and raises the empty ones, so these figures depend on its size.", "The shares of the highest filled and the lowest empty state are means over any states that are degenerate with them. Those within 0.3 eV can differ, since a flatter band nearby can outweigh that state.", "The rest of the states lies in shells that aren't named, such as most elements' outer s, or in no orbital, as between the atoms. Most metals' empty p shells aren't projected on, so their neighbours' counts and shares take in part of that weight.", "The empty d shell of Ba is projected on for the shares, and not for the counts.", "The d shells of Ba and Y are wide enough to take in part of the neighbours' states, so their weight in the filled states can be too high.", "These states are calculated without spin–orbit coupling, which would split Ba 5p.", "The remaining notes are on the crystal's structure and ground state.", "In our tests on oxides, the gap in r²SCAN with a U missed measured ones by 0.5 eV on average, and was about as often too wide as too narrow.", "r²SCAN+U can choose the wrong magnetic order, or give one to a crystal that really has none."], "caution": "The crystal's structure or ground state is in some doubt; see the notes after the results.", "values": {"filled_shells": {"Ba 5p": {"electrons_per_atom": 5.9, "centre_eV": -10.52, "lower_mark_eV": -11.1, "upper_mark_eV": -9.5}, "Y 4d": {"electrons_per_atom": 1.3, "centre_eV": -1.78, "lower_mark_eV": -4.4, "upper_mark_eV": -0.6}, "Fe 3d": {"electrons_per_atom": 5.8, "centre_eV": -4.86, "lower_mark_eV": -5.9, "upper_mark_eV": -1.1}, "O 2p": {"electrons_per_atom": 5.2, "centre_eV": -1.43, "lower_mark_eV": -3.5, "upper_mark_eV": -0.3}}, "shares_within_0.3_eV_of_the_valence_band_top_percent": {"O 2p": 83, "Fe 3d": 10, "Ba 5d": 2, "Y 4d": 1, "the rest": 4}, "shares_within_0.3_eV_of_the_conduction_band_bottom_percent": {"Fe 3d": 83, "O 2p": 11, "Ba 5d": 3, "Y 4d": 1, "the rest": 2}, "shares_of_the_highest_filled_state_percent": {"O 2p": 83, "Fe 3d": 12, "Ba 5d": 1, "the rest": 3}, "shares_of_the_lowest_empty_state_percent": {"Fe 3d": 77, "O 2p": 11, "Ba 5d": 8, "Y 4d": 1, "the rest": 3}}, "structure": {"cell": {"a": 3.527, "b": 14.986, "c": 11.297}, "sites": [["Ba", "4a", 0, 0.1068, 0], ["Ba", "4a", 0, 0.1372, 0.3504], ["Y", "4a", 0, 0.2043, 0.6448], ["Fe", "4a", 0, 0.4525, 0.2395], ["O", "4a", 0, 0.0407, 0.6681], ["O", "4a", 0, 0.2895, 0.0196], ["O", "4a", 0, 0.327, 0.277], ["O", "4a", 0, 0.3463, 0.6701], ["O", "4a", 0, 0.4956, 0.8864]], "relaxed_in": "r²SCAN+U (U = 2.5 eV on Fe)", "starting_structure": "a calculated one from the Alexandria database"}, "ground_state": {"method": "r²SCAN+U", "program": "our DFT code", "energy_above_hull_meV_per_atom": 74, "magnetic_order": "antiferromagnetic"}, "notes_on_the_results": {"notes": ["The highest energy at which Ba 5p holds most of the states is −9.71 eV, and the next band begins 3.70 eV above that.", "The remaining notes are on the crystal's structure and ground state.", "The crystal lies 74 meV per atom above another structure of this formula, one from the Materials Project in space group P2_1/c."]}, "run_times": {"this_property": ["Our DFT code, r²SCAN+U single point with density of states, 2 runs (36 atoms, 48 k-points, 320-point k-mesh for the density of states, spin-polarised): 8.0 to 14 min each on 16 vCPUs.", "Of these, the runs added for the analysis of the shells (methods run: r²SCAN+U) used 3.6 vCPU-hours.", "Of these, the runs added for the analysis of the band edges (methods run: r²SCAN+U) used 2.1 vCPU-hours.", "A calculation may also rest on runs that weren't added for it."]}}